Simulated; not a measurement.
{"formula": "Ta6Ni16Si7", "space_group": "Fm-3m", "property": "optical response and colour of a metal", "method": {"name": "r²SCAN", "program": "dft", "known_error": "In our tests on 21 metals, its reflectance near 633 nm missed the measured one by 4 percentage points in the median, but by 19 to 28 in copper, TiN and AuAl₂, and in an earlier test by 38 in VN."}, "notes": ["The spectrum is that of independent particles, without local fields or spin–orbit coupling. The free electrons' damping isn't calculated, but taken as 0.1 eV. The transitions between bands are smeared by 0.1 eV, and their lifetimes, which would smooth peaks and dips, are left out.", "A reflectance is a flat surface's at normal incidence, and the colour is that of its mirror reflection in daylight. They and ε are means over polarisations. The film is free-standing and has that mean ε, and the sunlight is AM1.5G. The sphere is far smaller than the wavelength, and a value for a range is a mean over photon energy.", "The lowest plasmon is taken as the first energy at which ε₁ rises through zero with an ε₂ under 2, or under 5 if that zero is sharp. The strongest peak of energy loss can lie far higher. Over 8 eV ε₁ often grazes zero, so the plasmon can be many eV wide, and another zero could have counted. Its energy hasn't been tested against measurement."], "structure": {"cell": {"a": 11.142}, "sites": [["Ta", "24e", 0.2962, 0, 0], ["Ni", "32f", 0.1167, 0.1167, 0.1167], ["Ni", "32f", 0.3325, 0.3325, 0.3325], ["Si", "4a", 0, 0, 0], ["Si", "24d", 0, 0.25, 0.25]], "relaxed_in": "r²SCAN", "starting_structure": "a calculated one from the Materials Project"}, "values": {"unscreened_plasma_energy_of_free_electrons_eV": 1.76, "lowest_plasmon_eV": 19.79, "interband_onset_eV": null, "reflectance_percent": {"450 nm": 52, "550 nm": 56, "633 nm": 57, "650 nm": 55}, "permittivity_at_633_nm": {"ε1": 6.4, "ε2": 29}, "interband_ε2": {"0.5 eV": 91, "0.75 eV": 65, "1 eV": 37, "1.25 eV": 28, "1.5 eV": 20, "2 eV": 29, "3 eV": 14, "5 eV": 8.5}, "colour_CIELAB": {"L*": 79, "a*": 1, "b*": 4, "C*": 4}, "sunlight_absorbed_by_an_opaque_piece_percent": 43, "daylight_through_a_10_nm_film_percent": 19, "absorption_of_a_small_sphere_in_water_um2_per_um3": {"400 to 700 nm": 13, "700 to 1350 nm": 5.0}, "mean_interband_ε2_from_800_to_2500_nm": 44}, "ground_state": {"method": "r²SCAN", "program": "dft", "energy_above_hull_meV_per_atom": 0, "magnetic_order": "none"}, "notes_on_the_results": {"notes": ["The DFT code found the electrons' ground state again for the spectrum, with its own PAW datasets, at the structure that an earlier build had relaxed. The spectrum's ε₁ includes, at each photon energy, the part from the empty bands above those that are summed, and from the atoms' cores where their datasets allow that.", "The mean ε₁ first rises through zero at 1.16 eV, but with an ε₂ of 29 that is too damped to count as a plasmon. The lowest zero that is sharp, or has little loss, is the plasmon at 19.79 eV.", "Up to 8 eV, the mean ε₂ of the transitions between bands has a local peak of 29 at 2.0 eV. It is already over 1 at 0.3 eV, the lowest energy that is looked at, so no onset is given. A clear window, in which it stays under 1 just above the plasmon, is looked for only where the plasmon lies under 5 eV.", "The absorption of a small sphere of it in water has no strong, clear peak between 0.5 and 5 eV, but rises to 53 μm² per μm³ by 5 eV. The sphere's plasmon needs ε₁ near −3.5 and a small ε₂."]}, "run_times": {"this_property": ["r²SCAN single point with independent-particle optics (29 atoms, 6×6×6 k-mesh, 224 empty bands, k·p interpolation between the k-points): 39 s on 16 vCPUs (Intel Xeon)."]}}